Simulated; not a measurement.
{"formula": "SrCa5O6", "space_group": "C2/m", "property": "point defect", "of": {"defect": "La on Ca's site", "site": ["Ca", "4h", 0, 0.1683, 0.5]}, "method": {"name": "r²SCAN supercell at one k-point, searched from several starting structures in PBEsol, corrected for its size, and set against HSE06's band edges", "program": "VASP 6.6.1, with our DFT code for the band edges and the permittivity, and pydefect 0.10.1 for the correction", "known_error": "Twenty donors' levels were 0.15 eV from measured ones on average, but the seven deeper than 0.1 eV were 0.4 off and the worst 1.4; formation energies were 0.5 eV off for Schottky and Frenkel pairs, nearly all in halides, and a like calculation of neutral oxygen vacancies was 0.8 eV off."}, "notes": ["Charges from +1 to −1 were calculated, in a supercell of 60 atoms whose images lie 9.7 Å apart. There, at one mean-value k-point, away from Γ, VASP relaxed twelve defect structures with PBEsol, and then, with r²SCAN, the best at each charge that the defect held. A relaxation stops, often at its first step in the second functional, once it is predicted to gain under 4 meV more in the first or 8 meV in the second, and that gain is counted. One that runs out of steps may have up to 50 meV left. The size correction (after Kumagai and Oba) uses a static permittivity of 15.3 to 15.6 by axis. Of three sites it is on the one that is lowest at a charge of +1, by 0.01 and 0.04 eV in PBEsol. Its other charges were started only there, and on another site its levels may differ.", "The remaining notes are on the crystal's structure and ground state.", "The gap in r²SCAN is typically 20 to 30% too narrow, by our tests."], "caution": "Some of these results are doubtful; see the notes after them.", "values": {"host_band_gap_eV": 5.19, "stable_charges": [1, 0], "transition_levels": [{"charges": "+1/0", "above_valence_band_eV": 5.16, "below_conduction_band_eV": 0.03, "kind": "shallow donor"}], "formation_energy_with_fermi_level_at_valence_band_top_eV": {"+1": -3.78, "0": 1.38}, "formation_energy_with_fermi_level_in_mid_gap_eV": -1.19, "growth_for_these_energies": {"favours_the_defect": "most", "chemical_potentials_from_elements_at_0_K_eV": {"La": -0.28, "Ca": -0.49}, "in_equilibrium_with": ["the phases into which the crystal would decompose, in its place", "elemental Sr", "solid CaO from the Materials Project", "solid SrO from the Materials Project", "solid La₂O₃ from the Materials Project"]}}, "structure": {"cell": {"a": 5.954, "b": 10.314, "c": 5.949, "beta": 109.48}, "sites": [["Sr", "2a", 0, 0, 0], ["Ca", "2d", 0, 0.5, 0.5], ["Ca", "4g", 0, 0.3334, 0], ["Ca", "4h", 0, 0.1683, 0.5], ["O", "4i", 0.2582, 0, 0.7435], ["O", "8j", 0.2433, 0.3281, 0.7462]], "relaxed_in": "r²SCAN", "starting_structure": "a calculated one from the Alexandria database"}, "ground_state": {"method": "r²SCAN", "program": "our DFT code", "energy_above_hull_meV_per_atom": 19, "magnetic_order": "none"}, "notes_on_the_results": {"notes": ["Aligned by the mean electrostatic potential, HSE06's valence-band top lies 0.73 eV below r²SCAN's, and its conduction-band bottom 0.38 eV above r²SCAN's, whose gap is 4.09 eV with the supercell's settings. Unless it is said below, a deep level stays put while those edges move, so its depth changes by that edge's shift.", "The level (+1/0) is shallow: no deeper state of its electron was found by a search that began in PBEsol, and a hydrogen-like model with a calculated band mass of 0.56 free-electron masses binds it by roughly 0.032 eV.", "At a charge of +1, it has 6 O at 2.38 to 2.46 Å, where Ca had 6 O at 2.35 to 2.45 Å.", "These energies put the crystal 19 meV per atom above its competing phases of other formulas, which is within the functional's error, so it is taken as level with them, which narrows the chemical potentials' range or fixes them.", "Where La has a partly filled d or f shell, its levels are less sure, since r²SCAN misplaces such a shell. At a charge of −1 the extra electrons spread widely from each of the search's usual starting structures that settled in PBEsol, whose conduction band lies too low. So four distorted starting structures were relaxed again at a k-point where that band lies 0.58 eV higher. None gave a settled structure with those electrons localised in the gap. A DX centre isn't ruled out.", "O₂ is taken as no richer than at 1000 K and 1 bar, and all else is at 0 K. With the Fermi level less than 3.78 eV above the valence-band top its energy is below zero, so it would form until it had pushed the Fermi level back.", "Only the nearest neighbours are listed, so longer bonds may be left out. HSE06 often makes so wide a gap too narrow, by a few tenths of an eV or, in the widest, by over 2 eV, so levels may lie further from one edge or both than is given, and one just inside the true gap may be missed. The edges' error also passes into the formation energies of charged states, and of those with a shallow or localised carrier."]}, "run_times": {"this_property": ["Our DFT code, r²SCAN single point (12 atoms, 60 k-points): 9 s on 4 vCPUs (AMD EPYC).", "Our DFT code, HSE06 single point with band energies (12 atoms, 36 k-points, bands at 1 k-point): 34 s on 16 vCPUs (AMD EPYC).", "Our DFT code, r²SCAN single point with band energies (12 atoms, 5×5×5 k-mesh, bands at 4 k-points): 13 s on 4 vCPUs (AMD EPYC).", "Our DFT code, r²SCAN DFPT Γ-point phonons, permittivity and Born charges with their ground state (12 atoms, 60 k-points, further k-points of its own for the field's response): 26 s on 16 vCPUs (AMD EPYC).", "pydefect, finite-size charge corrections, 11 runs: 2 to 3 s each on 4 vCPUs (AMD EPYC), summing to 31 s.", "Its runs, timed or not, include those on the perfect crystal, and any on an element, but not those behind its hull of competing phases."]}}